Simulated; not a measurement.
{"formula": "CeY2In3Te6", "space_group": "C2/m", "property": "effective masses", "method": {"name": "r²SCAN+rVV10 without spin–orbit coupling or phonons, as the bare bands' conductivity masses, averaged over each edge's carriers at 300 K", "program": "The DFT code and BoltzTraP2 26.3.1"}, "notes": ["A carrier's mass is the harmonic mean over directions.", "The distance to the next band is the least at one k-point, among the states within 0.1 eV of the edge.", "A density-of-states mass is that of one band with both spins which would hold as many carriers.", "Spin–orbit coupling on its heavy atoms can change the masses markedly.", "The moments are held in their order, which a real crystal may have lost at 300 K. Another order, even of nearly the same energy, can halve or double a heavy mass.", "Coordinates of k are in the reciprocal axes of the conventional cell.", "The remaining notes are on the crystal's structure and ground state.", "r²SCAN leaves the 4f electron of trivalent Ce at the Fermi level, which can make an insulator a metal. A partly filled 4f shell has several states in r²SCAN, and a calculation can end in one that is up to 0.1 eV per atom above the lowest.", "The ground state leaves out spin–orbit coupling, which may narrow or close its gap.", "Beside the open 4f shell of trivalent Ce, Eu or Yb, the gap in r²SCAN+rVV10 usually opens at the 4f levels, and was 4 to 8 times too narrow in our tests on five oxides.", "r²SCAN+rVV10 can choose the wrong magnetic order, or give one to a crystal that really has none."], "caution": "Some of these results are doubtful; see the notes after them.", "values": {"electron_mass_mₑ": 6.9, "electron_masses_by_direction_mₑ": {"along a": 5.2, "along b": 6.6, "normal to the ab plane": 11}, "electron_density_of_states_mass_mₑ": 7.4, "effective_density_of_conduction_states_at_300_K_per_cm3": 5e+20, "conduction_bottom_at": "near k = (0.57, 0.29, −0.46)", "distance_to_the_next_conduction_band_of_its_spin_eV": 0.0, "distance_to_the_conduction_bottom_of_the_other_spin_eV": 0.09, "hole_mass_mₑ": 0.19, "hole_masses_by_direction_mₑ": {"normal to the ab plane": 0.15, "along a": 0.22, "along b": 0.22}, "hole_density_of_states_mass_mₑ": 0.12, "effective_density_of_valence_states_at_300_K_per_cm3": 1e+18, "valence_top_at": "zone-boundary point k = (0, 0, 0.5)", "distance_to_the_next_valence_band_of_its_spin_eV": 1.59, "distance_to_the_valence_top_of_the_other_spin_eV": 0.2}, "structure": {"cell": {"a": 7.684, "b": 13.299, "c": 8.408, "beta": 107.71}, "sites": [["Ce", "2a", 0, 0, 0], ["Y", "4g", 0, 0.333, 0], ["In", "2d", 0, 0.5, 0.5], ["In", "4h", 0, 0.1646, 0.5], ["Te", "4i", 0.2687, 0, 0.7782], ["Te", "8j", 0.2463, 0.1712, 0.225]], "relaxed_in": "r²SCAN+rVV10", "starting_structure": "a calculated one from the Alexandria database"}, "ground_state": {"method": "r²SCAN+rVV10", "program": "dft", "energy_above_hull_meV_per_atom": 33, "magnetic_order": "ferromagnetic", "kind_of_order_is_decided_in_this_method": false}, "notes_on_the_results": {"notes": ["HSE06 puts the conduction bottom at zone-boundary point k = (0.5, 0.5, −0.5), so the electrons' masses may differ from these.", "The gap of these bands, 0.14 eV, is well under HSE06's, 0.33, so a light band's mass is probably too light.", "The conduction band may be cerium's 4f, which r²SCAN misplaces.", "The remaining notes are on the crystal's structure and ground state.", "The magnetic order is undecided, since the runs disagree on how the lowest states rank.", "The magnetic order is in doubt, since the runs that ranked the orders may have filled the orbitals differently."], "on_the_method": {"known_error": "We have no test on magnets or on bands as narrow as its electrons', whose masses depend strongly on the functional, and whose real carriers often hop as small polarons."}}, "run_times": {"this_property": ["r²SCAN+rVV10 single point with band energies, 7 runs (12 atoms, 240 k-points, spin-polarised): from 3.5 min (bands at 1 k-point) to 12 min (bands at 320 k-points) on 16 vCPUs (Intel Xeon), summing to 45 min.", "BoltzTraP2, band interpolation and Boltzmann transport (12 atoms, 11 bands, 731 irreducible k-points): 27 s on 4 vCPUs (AMD EPYC).", "Together these used 12 vCPU-hours."]}}